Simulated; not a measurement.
{"formula": "Y4GeTe4", "space_group": "C2/m", "property": "point defect", "of": {"defect": "F on Te's site", "site": ["Te", "4i", 0.3987, 0, 0.5952]}, "method": {"name": "r²SCAN+rVV10 supercell at one k-point, searched from several starting structures in PBEsol, corrected for its size, and set against HSE06's band edges", "program": "VASP 6.6.1, with our DFT code for the band edges and the permittivity, and pydefect 0.10.1 for the correction", "known_error": "Twenty donors' levels were 0.15 eV from measured ones on average, but the seven deeper than 0.1 eV were 0.4 off and the worst 1.4; formation energies were 0.5 eV off for Schottky and Frenkel pairs, nearly all in halides, and a like calculation of neutral oxygen vacancies was 0.8 eV off; those tests had no host whose gap r²SCAN closes."}, "notes": ["F₂ is taken as no richer than at 1000 K and 1 bar, and all else is at 0 K."], "caution": "Some of these results are doubtful; see the notes after them.", "values": {"host_band_gap_eV": 0.17, "stable_charges": [1, 0], "transition_levels": [{"charges": "+1/0", "above_valence_band_eV": 0.17, "below_conduction_band_eV": 0.01, "kind": "shallow donor"}], "formation_energy_with_fermi_level_at_valence_band_top_eV": {"+1": 0.83, "0": 1.0}, "formation_energy_with_fermi_level_in_mid_gap_eV": 0.92, "growth_for_these_energies": {"favours_the_defect": "most", "chemical_potentials_from_elements_at_0_K_eV": {"F": -5.46, "Te": -1.62}, "in_equilibrium_with": ["solid YF₃ from the Materials Project", "solid Y₅GeTe₅ from Alexandria", "solid Y₃GeTe₂ (structure by analogy)"]}}, "structure": {"cell": {"a": 14.326, "b": 4.29, "c": 10.53, "beta": 120.02}, "sites": [["Y", "4i", 0.1922, 0, 0.2917], ["Y", "4i", 0.4102, 0, 0.0944], ["Ge", "2a", 0, 0, 0], ["Te", "4i", 0.1945, 0, 0.7979], ["Te", "4i", 0.3987, 0, 0.5952]], "relaxed_in": "r²SCAN+rVV10", "starting_structure": "a guess, made by putting other elements into another crystal's structure, and relaxing or resizing it with learned potentials"}, "ground_state": {"method": "r²SCAN+rVV10", "program": "our DFT code", "energy_above_hull_meV_per_atom": 0, "magnetic_order": "none"}, "notes_on_the_results": {"notes": ["Charges from +1 to −1 were calculated, in a supercell of 54 atoms whose images lie 11.3 Å apart. There, at one mean-value k-point, away from Γ, VASP relaxed twelve defect structures with PBEsol, and then, with r²SCAN+rVV10, the best at each charge that the defect held. A relaxation stops, often at its first step in the second functional, once it is predicted to gain under 4 meV more in the first or 8 meV in the second, and that gain is counted. One that runs out of steps may have up to 50 meV left. The size correction (after Kumagai and Oba) uses a static permittivity of 17 to 24 by axis, from our DFT code's perturbation theory with r²SCAN. That functional gives this crystal next to no gap, so the permittivity is a rough one, from a coarse k-mesh that avoids the points of high symmetry. Of two sites it is on the one that is lowest at a charge of +1, by 0.45 eV in PBEsol. Its other charges were started only there, and on another site its levels may differ.", "Aligned by the mean electrostatic potential, HSE06's valence-band top lies 0.13 eV below r²SCAN+rVV10's, and its conduction-band bottom 0.05 eV above r²SCAN+rVV10's, whose gap is 0.00 eV with the supercell's settings. Since its bands meet or nearly do, r²SCAN+rVV10's edges needn't be the same states as HSE06's, so whatever rests on them is rough. Spin–orbit coupling is left out, and may narrow that gap by up to a few tenths of an eV. Unless it is said below, a deep level stays put while those edges move, so its depth changes by that edge's shift.", "The level (+1/0) is shallow: no deeper state of its electron was found by a search that began in PBEsol, and a hydrogen-like model with a calculated band mass of 0.25 free-electron masses binds it by under 0.01 eV.", "At a charge of +1, it has 3 Y at 2.37 to 2.43 Å, where Te had 4 Y at 3.04 to 3.08 Å (of which 1 Y is now 4.04 Å away), and lies 1.1 Å off the site.", "At a charge of −1 the extra electrons spread widely from each of the search's usual starting structures that settled in PBEsol, whose conduction band lies too low. So four distorted starting structures were relaxed again at a k-point where that band lies 0.29 eV higher. None gave a settled structure with those electrons localised in the gap. A DX centre isn't ruled out.", "With so narrow a gap in r²SCAN the bands are far from parabolic, so the band mass is rough, and so is a shallow level's depth. Only the nearest neighbours are listed, so longer bonds may be left out.", "The remaining notes are on the crystal's structure and ground state.", "The ground state's bands, in r²SCAN+rVV10, touch or overlap only slightly, and that functional can close a real gap."]}, "run_times": {"this_property": ["Our DFT code, r²SCAN single point (9 atoms, 36 k-points): 16 s on 4 vCPUs (Intel Xeon).", "Our DFT code, r²SCAN single point (9 atoms, 300 k-points): 16 s on 16 vCPUs (Intel Xeon).", "Our DFT code, r²SCAN single point with band energies, 2 runs (9 atoms, 180 k-points): 9 s (bands at 27 k-points) and 21 s (bands at 233 k-points) on 16 vCPUs.", "Our DFT code, r²SCAN single point with band energies (9 atoms, 81 k-points, bands at 4 k-points): 22 s on 4 vCPUs (Intel Xeon).", "Our DFT code, HSE06 single point with band energies, 2 runs (9 atoms, 81 k-points, bands at 5 k-points): 3.5 to 4.8 min each on 16 vCPUs.", "Our DFT code, r²SCAN DFPT permittivity and Born charges with their ground state (9 atoms, 30 k-points): 2.5 min on 16 vCPUs (Intel Xeon).", "Our DFT code, r²SCAN DFPT Γ-point phonons with their ground state (9 atoms, 30 k-points): 4.7 min on 16 vCPUs (AMD EPYC).", "pydefect, finite-size charge corrections, 10 runs: 2 to 4 s each on 4 vCPUs, summing to 28 s.", "Its runs, timed or not, include those on the perfect crystal, and any on an element, but not those behind its hull of competing phases."]}}